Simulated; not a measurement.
{"formula": "Mn4Fe3Ga2", "space_group": "P-1", "property": "altermagnetism and spin splitting", "method": {"name": "r²SCAN", "program": "dft", "known_error": "Its classing of a given order agreed with a second analysis for all 137 antiferromagnets in our tests, so it is as sure as the calculated order and structure."}, "notes": ["These values belong to the calculated collinear order, which may well not be the real one, and another order would have others.", "The remaining notes are on the crystal's structure and ground state.", "r²SCAN puts the magnetic metals Cr, Fe and Co too low in energy beside many of their compounds, so one that has been made can seem unstable, most of all where that element is among its competing phases.", "r²SCAN can give a metal moments that are too large, or that the real one lacks, and can choose the wrong order.", "r²SCAN's large moments on Mn made several metals' volumes over 5% too large in our tests."], "structure": {"cell": {"a": 5.309, "b": 6.879, "c": 7.163, "alpha": 84.02, "beta": 76.13, "gamma": 71.33}, "sites": [["Mn", "2i", 0.0271, 0.1712, 0.0543], ["Mn", "2i", 0.187, 0.1758, 0.401], ["Mn", "2i", 0.3623, 0.1674, 0.7152], ["Mn", "2i", 0.4063, 0.5028, 0.8432], ["Fe", "2i", 0.1609, 0.8379, 0.2679], ["Fe", "2i", 0.268, 0.5113, 0.4938], ["Fe", "2i", 0.4784, 0.8448, 0.9478], ["Ga", "2i", 0.0797, 0.5106, 0.1907], ["Ga", "2i", 0.3015, 0.8364, 0.6144]], "relaxed_in": "r²SCAN", "starting_structure": "a calculated one from the Alexandria database"}, "values": {"is_altermagnet": false, "largest_spin_moment_within_a_sphere_μB": 3.53}, "ground_state": {"method": "r²SCAN", "program": "dft", "energy_above_hull_meV_per_atom": 83, "magnetic_order": "antiferromagnetic"}, "notes_on_the_results": {"notes": ["In the calculated order, spins are parallel out to 2.60 Å, and opposed in all of the Mn2–Mn3 pairs at 2.62 Å and in none of the Fe3–Mn3 pairs at 2.63 Å. An element's sites are numbered as they come in the structure. The real crystal's pattern can be another.", "It isn't an altermagnet, since a translation takes one spin's atoms to the other's, which makes the two spins' bands the same at every k-point. None of the orders that were searched is one."]}}